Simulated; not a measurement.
{"material": "amorphous Ta₀.₆Sm₀.₄O₂.₁ on GaN", "family": "amorphous insulators on GaN and silicon carbide", "design": {"channel": "GaN", "host": "Ta", "guest": "Sm", "share": 0.4, "nitrogen": 0}, "what": "one cell of amorphous Ta₀.₆Sm₀.₄O₂.₁", "formula": "Sm12Ta18O63", "method": "Quenched from the melt with the learned potential PET-MAD, which also gave the vibrations, and relaxed with its cell in r²SCAN (our DFT code). The gap with vibrations is from one snapshot, so its difference from the gap at rest is noisy. A gap is at Γ. It passes over one filled level for every 20 anions, and up to as many empty ones that are spread over fewer than ten atoms. The optical permittivity is from r²SCAN in VASP.", "check_against_measurements": {"summary": "Barriers for holes were compared with 18 photoemission values from three groups, mostly of simple oxides on GaN. A change of insulator within one group's values was 0.63 eV off, against 1.03 eV for predicting no change, but among the metal oxides alone it was hardly better than predicting no change. Barriers for electrons failed the same check (1.6 eV off, no better than no change), and oxynitrides, the interface's own dipole and the other properties are unchecked.", "properties": {"barrier for holes": {"bar": "missed, with an error in a change of 0.63 eV, where 0.5 was allowed and predicting no change gives 1.03", "least_change_taken_as_resolved": "0.65 eV"}}, "failed": {"barrier for electrons": "an error in a change of 1.63 eV, against a bar of 0.50 and 1.60 for predicting no change"}}, "known_limit": "Against 12 measured cases on GaN and SiC, ten of this method's conduction edges were within about 0.8 eV, as often high as low. MgO's was about 3 eV too low, and that of an oxide of Al and Ti 1.5 eV too high. So a change in the barrier for electrons between insulators was no better than predicting none. Where our DFT code holds a lanthanide's 4f shell in the core, it uses pslibrary's PAW files with an added f projector. That projector was set by agreement with VASP, so a repeat in VASP isn't wholly independent.", "caveats": ["The learned potential treated Sm as Y. DFT has Sm with its 4f shell in the core, so the edges leave out any 4f levels.", "By our own rule, a cell is partly crystallised if its cations' strongest Bragg peak is over half a perfect crystal's. Glassy ones have 0.15 to 0.4 of it, and some lie between.", "The hybrid's gaps of these glasses can miss those of real films by about 2 eV either way. Silica's is 9.9 eV against a measured 8.9 (Afanas'ev and Stesmans, 2000), and MgO's barriers on GaN are 2.3 eV for holes and 0.1 for electrons, against a measured 1.2 and 2.8 (Supardan and colleagues, 2019)."], "quench_ps": 13.8, "partly_crystallised": false, "density_g_cm3": 7.707, "optical_permittivity_zz": 4.036, "gap_ev": {"r2scan": 4.16, "hse06": 5.241, "dielectric_dependent_pbe0": 5.988, "dielectric_dependent_pbe0_with_vibrations": 5.686}, "cations": {"Sm": {"anions_around": 7.417, "median_bond_angstrom": 2.408}, "Ta": {"anions_around": 5.667, "median_bond_angstrom": 1.974}}, "largest_force_left_ev_angstrom": 0.032, "structure_from_learned_potential": {"lattice_angstrom": [[10.903, 0.0, 0.0], [0.0, 10.903, 0.0], [0.0, 0.0, 10.903]], "sites_fractional": [["O", 0.7368, 0.1629, 0.3741], ["Sm", 0.5611, 0.0903, 0.2818], ["O", 0.3396, 0.383, 0.0474], ["Ta", 0.5811, 0.8011, 0.52], ["O", 0.7498, 0.6981, 0.2484], ["O", 0.8588, 0.4116, 0.0711], ["O", 0.6851, 0.8973, 0.4041], ["Ta", 0.6664, 0.5782, 0.3442], ["Sm", 0.1073, 0.7275, 0.4155], ["Ta", 0.7556, 0.2924, 0.0188], ["O", 0.974, 0.7704, 0.1944], ["O", 0.0174, 0.291, 0.7253], ["O", 0.1012, 0.3632, 0.4978], ["Sm", 0.4622, 0.1122, 0.6677], ["O", 0.4684, 0.9226, 0.5617], ["O", 0.1163, 0.9619, 0.1382], ["O", 0.1593, 0.9261, 0.4119], ["Ta", 0.9042, 0.1442, 0.3788], ["O", 0.1323, 0.6849, 0.6246], ["Ta", 0.0653, 0.7626, 0.7741], ["O", 0.9281, 0.0018, 0.2931], ["O", 0.5913, 0.7914, 0.0383], ["O", 0.9479, 0.5448, 0.5575], ["O", 0.7658, 0.3014, 0.8341], ["O", 0.5639, 0.5102, 0.2075], ["Ta", 0.2257, 0.9983, 0.2757], ["O", 0.2939, 0.1214, 0.0659], ["O", 0.6401, 0.2611, 0.1517], ["Ta", 0.39, 0.0157, 0.9602], ["O", 0.2428, 0.6823, 0.832], ["Sm", 0.1196, 0.4764, 0.6781], ["Sm", 0.007, 0.0495, 0.9831], ["Ta", 0.2922, 0.5553, 0.9397], ["O", 0.499, 0.1765, 0.4663], ["O", 0.7103, 0.6573, 0.4951], ["O", 0.7783, 0.4478, 0.3639], ["O", 0.3985, 0.9623, 0.273], ["Ta", 0.4914, 0.3727, 0.1396], ["O", 0.2027, 0.157, 0.3235], ["Sm", 0.3274, 0.8, 0.6663], ["O", 0.8275, 0.9103, 0.9322], ["O", 0.9629, 0.2887, 0.3024], ["Sm", 0.0437, 0.4281, 0.1379], ["O", 0.9859, 0.6077, 0.7937], ["O", 0.7241, 0.9586, 0.1846], ["Ta", 0.8275, 0.8461, 0.3088], ["O", 0.9576, 0.1186, 0.539], ["O", 0.392, 0.1876, 0.8663], ["O", 0.5481, 0.4771, 0.4512], ["Ta", 0.8621, 0.2301, 0.7026], ["O", 0.5578, 0.3089, 0.6794], ["O", 0.5337, 0.0407, 0.0601], ["O", 0.6872, 0.5386, 0.7588], ["O", 0.311, 0.4686, 0.5857], ["Ta", 0.1139, 0.7759, 0.1026], ["O", 0.835, 0.3233, 0.5572], ["Ta", 0.959, 0.4321, 0.4304], ["O", 0.2285, 0.7645, 0.2323], ["O", 0.6338, 0.9992, 0.8515], ["O", 0.3919, 0.617, 0.0574], ["O", 0.8334, 0.1452, 0.0308], ["Ta", 0.5737, 0.4264, 0.8023], ["O", 0.4364, 0.2666, 0.2567], ["O", 0.2011, 0.4098, 0.8652], ["O", 0.731, 0.1, 0.6559], ["O", 0.032, 0.5363, 0.3147], ["Sm", 0.1204, 0.0913, 0.6615], ["O", 0.4289, 0.5099, 0.8278], ["O", 0.1382, 0.5992, 0.0491], ["Sm", 0.4337, 0.7685, 0.1767], ["O", 0.2859, 0.1726, 0.6035], ["Sm", 0.6434, 0.3088, 0.4899], ["Sm", 0.3053, 0.2871, 0.4355], ["O", 0.3247, 0.874, 0.0302], ["O", 0.5883, 0.3766, 0.972], ["Ta", 0.3887, 0.5681, 0.4703], ["O", 0.39, 0.9566, 0.7951], ["O", 0.1536, 0.1207, 0.8607], ["O", 0.9125, 0.832, 0.722], ["O", 0.1552, 0.902, 0.7029], ["O", 0.692, 0.8343, 0.661], ["Ta", 0.2381, 0.2476, 0.947], ["O", 0.9151, 0.7941, 0.4413], ["O", 0.3221, 0.483, 0.3397], ["O", 0.9214, 0.074, 0.7828], ["Ta", 0.7753, 0.9605, 0.757], ["Ta", 0.6762, 0.9318, 0.0218], ["Sm", 0.8191, 0.6556, 0.6653], ["O", 0.299, 0.7154, 0.4713], ["O", 0.5195, 0.7049, 0.3644], ["O", 0.0686, 0.8384, 0.9402], ["O", 0.0931, 0.2577, 0.0492], ["O", 0.4879, 0.6798, 0.6078]]}, "structure_after_r2scan": {"lattice_angstrom": [[11.237, 0.133, 0.244], [0.133, 10.669, 0.127], [0.244, 0.127, 10.915]], "sites_fractional": [["O", 0.755, 0.1563, 0.3728], ["Sm", 0.5627, 0.0891, 0.2816], ["O", 0.3178, 0.3734, 0.0551], ["Ta", 0.5983, 0.8016, 0.5126], ["O", 0.7681, 0.6947, 0.2405], ["O", 0.8377, 0.4258, 0.0801], ["O", 0.6862, 0.9011, 0.3936], ["Ta", 0.6794, 0.5729, 0.3337], ["Sm", 0.103, 0.7223, 0.4152], ["Ta", 0.7284, 0.3108, 0.0446], ["O", 0.9842, 0.767, 0.1929], ["O", 0.0041, 0.3023, 0.7462], ["O", 0.0995, 0.3466, 0.512], ["Sm", 0.467, 0.1086, 0.6764], ["O", 0.4788, 0.9187, 0.5611], ["O", 0.1193, 0.9604, 0.1371], ["O", 0.155, 0.9256, 0.3983], ["Ta", 0.9169, 0.1331, 0.363], ["O", 0.1428, 0.6936, 0.6255], ["Ta", 0.0646, 0.7694, 0.7756], ["O", 0.9235, 0.0042, 0.2484], ["O", 0.5797, 0.7852, 0.0286], ["O", 0.9698, 0.5624, 0.5433], ["O", 0.7469, 0.3242, 0.8514], ["O", 0.5859, 0.5275, 0.1993], ["Ta", 0.2289, 0.0043, 0.2649], ["O", 0.2848, 0.1058, 0.0776], ["O", 0.6261, 0.285, 0.1853], ["Ta", 0.3853, 0.0024, 0.9662], ["O", 0.2376, 0.6725, 0.8324], ["Sm", 0.1259, 0.4786, 0.6819], ["Sm", 0.9861, 0.0528, 0.9978], ["Ta", 0.2896, 0.5406, 0.9429], ["O", 0.5059, 0.1799, 0.4656], ["O", 0.7154, 0.6546, 0.493], ["O", 0.797, 0.4483, 0.3682], ["O", 0.3941, 0.9588, 0.2699], ["Ta", 0.4594, 0.4047, 0.1628], ["O", 0.1959, 0.1606, 0.323], ["Sm", 0.3281, 0.7981, 0.6631], ["O", 0.8159, 0.9057, 0.9231], ["O", 0.9688, 0.29, 0.3042], ["Sm", 0.0247, 0.4353, 0.1313], ["O", 0.988, 0.6097, 0.7914], ["O", 0.7172, 0.9477, 0.1708], ["Ta", 0.8354, 0.8469, 0.2905], ["O", 0.962, 0.1076, 0.5202], ["O", 0.3759, 0.172, 0.874], ["O", 0.5634, 0.4728, 0.443], ["Ta", 0.8508, 0.2506, 0.729], ["O", 0.5614, 0.3117, 0.6918], ["O", 0.5256, 0.0376, 0.0528], ["O", 0.6742, 0.5536, 0.7644], ["O", 0.3143, 0.4642, 0.5614], ["Ta", 0.1271, 0.7792, 0.1004], ["O", 0.8421, 0.3471, 0.5812], ["Ta", 0.9686, 0.426, 0.4379], ["O", 0.2274, 0.7457, 0.2308], ["O", 0.6333, 0.0018, 0.8406], ["O", 0.3971, 0.5801, 0.0644], ["O", 0.8049, 0.1576, 0.0348], ["Ta", 0.574, 0.4303, 0.8129], ["O", 0.417, 0.257, 0.2447], ["O", 0.1993, 0.4026, 0.8705], ["O", 0.7411, 0.1217, 0.6562], ["O", 0.0492, 0.5236, 0.3165], ["Sm", 0.112, 0.1084, 0.6596], ["O", 0.4224, 0.5053, 0.825], ["O", 0.1448, 0.5974, 0.0481], ["Sm", 0.4323, 0.7422, 0.1863], ["O", 0.292, 0.1657, 0.6068], ["Sm", 0.6621, 0.3006, 0.4977], ["Sm", 0.3136, 0.2818, 0.4328], ["O", 0.3127, 0.8561, 0.0332], ["O", 0.5669, 0.3832, 0.9882], ["Ta", 0.4109, 0.5736, 0.469], ["O", 0.3955, 0.9407, 0.8046], ["O", 0.1427, 0.1214, 0.8696], ["O", 0.9179, 0.8403, 0.7166], ["O", 0.1557, 0.9104, 0.7085], ["O", 0.7009, 0.843, 0.6513], ["Ta", 0.2271, 0.2368, 0.9616], ["O", 0.9091, 0.8112, 0.432], ["O", 0.3773, 0.4911, 0.3056], ["O", 0.9114, 0.0849, 0.7896], ["Ta", 0.7782, 0.9673, 0.7505], ["Ta", 0.6645, 0.9257, 0.013], ["Sm", 0.8238, 0.6553, 0.6641], ["O", 0.3079, 0.7102, 0.4528], ["O", 0.5378, 0.7078, 0.3642], ["O", 0.063, 0.8373, 0.9402], ["O", 0.0802, 0.2478, 0.0608], ["O", 0.4886, 0.6675, 0.5962]]}, "run_times": ["r²SCAN and HSE06 on the channel's crystal in our DFT code (4 atoms): 11 s on 16 vCPUs (Intel Xeon).", "melt, quench and vibrations of the glass with PET-MAD, 6 runs (93 atoms): 1,441 to 2,507 s each on 4 vCPUs (AMD EPYC).", "r²SCAN relaxation of the glass in our DFT code, 6 runs (93 atoms): 214 to 911 s each on 16 vCPUs (Intel Xeon).", "levels of the glass in our DFT code, once with HSE06 and twice with dielectric-dependent PBE0, 6 runs (93 atoms): 222 to 548 s each on 16 vCPUs (AMD EPYC, Intel Xeon).", "melt and quench of the insulator on the channel with PET-MAD, 10 runs (276 atoms): 1,202 to 2,524 s each on 16 vCPUs (AMD EPYC).", "r²SCAN relaxation of the stack in our DFT code, 10 runs (366 atoms): 435 to 1,155 s each on 16 vCPUs (Intel Xeon)."]}